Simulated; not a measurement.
{"step": "AlH(CH3)2Cl* + Cu* → Al(CH3)2Cl* + CuH*", "face": "θ-CuAl₂(001)", "about": "Part of a network of reactions for the thermal atomic layer deposition of CuAl2 on itself. The slab was cut from the crystal at rev-vdW-DF2's lattice (a = 6.044, c = 4.870 Å), and is 7.1 Å thick, with its lowest 55% of atoms held and Al outermost. In rev-vdW-DF2 it had the lowest surface energy of 29 endings of 9 low-index faces that aren't polar, each in its smallest cell, at chemical potentials midway between those of the film's equilibria with its two neighbouring solids. In rev-vdW-DF2's tests of this slab with Cl, CO and an adatom, a finer k-mesh than the energies' moved an energy of adsorption by up to 0.07 eV (5.8%), a wider cell (where the site was the same) by 0.02 eV (1.8%), and more held layers by 0.10 eV (8.0%), where the percentages are of those energies' mean size. The film is taken to be this form of the crystal, though it may grow in another, or be amorphous.", "method": "Plane-wave PAW DFT in our DFT code. rev-vdW-DF2 made the structures and vibrations, from starts that learned potentials proposed, and r²SCAN+rVV10, optB88-vdW and RPBE are single points on those structures. optB88-vdW is close kin to rev-vdW-DF2, so their agreement shows little, and RPBE has no dispersion, so it binds large fragments too weakly. A star marks what is adsorbed. Each fragment is alone in its cell on a clean face, where a film that grows is crowded and rough. Energies are electronic, with no zero-point energy unless they say so. The slab is Al64Cu24, with its lowest 48 atoms held, in a cell of 1.46 nm² by 25 Å, with a dipole correction. Its k-mesh is 3×3 for structures and 3×3 for energies, which are extrapolated from a Gaussian smearing of 0.2 eV. Each energy had a search for lower electronic states. rev-vdW-DF2's also tested for a magnet, and the other methods have spin only where it found one. Wavenumbers are with the slab held still, so by the reduced mass the stretch of a bond to one of its atoms is too low, by up to about half where that atom is much the lighter. Reactants and products are each at their lowest found, and apart, from runs that aren't among those timed here. For a metal complex that any cycle doses, a whole silane, H2, O2, O3 and N2O, that is only among the forms in which it lands from the gas. Atoms count as bonded within 1.22 times the sum of their covalent radii plus 0.1 Å, and hollows of different stacking aren't told apart.", "search": "The learned potential PET-MAD began 18 scans and 40 guesses with the bonds half made, and refined the lowest, which it also tried at 24 other places. Another learned potential climbed from 32 copies of the lowest tops. DFT tried 4 of the lowest paths, and a lower one may exist. Moves between sites and conformers are taken to be faster than the step. One calculator jumped between all these structures, which is the likely cause of any warning on its trajectory's energy.", "known_errors": ["Against 15 barriers of small molecules on Ru, Rh, Ir and NiAl, derived from measurements (three are those of functionals that match molecular beams, one of them RPBE), the mean absolute error was 0.41 eV (46% of the mean size) in rev-vdW-DF2, 0.50 (55%) in r²SCAN+rVV10, 0.35 (39%) in optB88-vdW and 0.16 (18%) in RPBE. On average rev-vdW-DF2 put the 7 from the gas 0.56 eV (77%) too low, the 5 splittings on the surface 0.29 eV (31%) too low and the 3 recombinations 0.28 eV (22%) too high. In rev-vdW-DF2, 29 differences between them of over 0.2 eV (0.87 on average) were 58% off, and 86% had the right sign. So rev-vdW-DF2 missed our pass mark (0.2 eV and 25%, with differences under 50% off and 85% right in sign). RPBE met it. Trends between faces are barely tested. No measured case had a halogen, a precursor or a large ligand, or was on Mo or a silicide.", "In all 26 whole reactions that were checked against tabulated enthalpies (of metal halides, carbonyls and RuO₄), all four methods put the way from the gaseous precursor to the film too far uphill, by a mean 1.6 to 1.9 eV a molecule (47% to 57% of the mean size). Their spread doesn't show this error, and how it's shared among the steps is unknown.", "A random 162 steps were searched again on PET-MAD alone, about three times as hard and from another seed. In rev-vdW-DF2 its top was over 0.1 eV lower (about 14% of a typical barrier) in 24, and that much higher in 11. Only 10 of the lower ones were converged saddles that lead to the products, and those were at most 0.5 eV lower.", "As a test of the program alone, VASP made r²SCAN+rVV10 single points on the same structures for 1099 steps of smaller fragments without spin. Its barriers differed from our DFT code's by a mean 0.004 eV (0.6% of their mean size), and by at most 0.03."], "outcome": "The top is a saddle that was converged on DFT's forces, with a negative curvature along its mode. DFT relaxations from its two sides gave the structures before and after it. Those could stop at 0.05 eV/Å, so either may be a shelf and no true minimum.", "top_above_the_reactants_eV": {"r²SCAN+rVV10": 0.44, "optB88-vdW": 0.52}, "reaction_energy_eV": {"rev-vdW-DF2": -0.05, "r²SCAN+rVV10": 0.06, "optB88-vdW": 0.02, "RPBE": -0.18, "range": "0.24 eV, of values near zero (0.11 eV without RPBE)", "signs": "differ"}, "rates": {"about": "By transition-state theory, at kT/h over the highest in free energy of the top and the two sides, with no tunnelling, diffusion or count of equivalent paths. Where two fragments meet, a constant is per site, and is to be multiplied by both coverages. The adsorbate's atoms vibrate harmonically on a rigid slab, with imaginary modes and those under 50 cm⁻¹ raised to that, which understates the entropy of what is loosely bound.", "°C": [200, 300, 400], "forward": {"rev-vdW-DF2_zero_point_change_to_the_top_eV": -0.06, "rev-vdW-DF2_prefactor_over_the_top_at_300_°C_per_s": "9.6e+12", "log10_rate_constant_per_s": {"rev-vdW-DF2": [8.5, 9.3, 9.9], "r²SCAN+rVV10": [8.9, 9.7, 10.2], "optB88-vdW": [8.0, 9.0, 9.6], "RPBE": [8.5, 9.4, 9.9], "range": [0.9, 0.7, 0.6], "range_without_RPBE": [0.9, 0.7, 0.6]}}, "backward": {"rev-vdW-DF2_zero_point_change_to_the_top_eV": -0.04, "rev-vdW-DF2_prefactor_over_the_top_at_300_°C_per_s": "1.3e+13", "log10_rate_constant_per_s": {"rev-vdW-DF2": [7.9, 8.9, 9.5], "r²SCAN+rVV10": [9.5, 10.2, 10.7], "optB88-vdW": [8.2, 9.1, 9.8], "RPBE": [6.5, 7.7, 8.6], "range": [3.0, 2.5, 2.1], "range_without_RPBE": [1.6, 1.3, 1.2]}}}, "in_rev-vdW-DF2": {"apart": {"AlH(CH3)2Cl*": "Al to 3 Al; Cl to 1 Al; H to 1 Al", "Cu*": "Cu to 4 Al and 2 Cu", "Al(CH3)2Cl*": "Al to 2 Al; Cl to 1 Al", "CuH*": "Cu to 4 Al and 1 Cu; H to 1 Al"}, "along_the_path": {"before": {"eV_against_the_top_on_the_structures_mesh": -0.41, "parting_Al1–H11_Å": 1.85, "forming_H11–Cu12_Å": 3.35, "bonded": "Al to 3 Al; Cl to 1 Al; H to 1 Al; Cu to 4 Al and 2 Cu"}, "top": {"eV_against_the_top_on_the_structures_mesh": 0.0, "parting_Al1–H11_Å": 2.93, "forming_H11–Cu12_Å": 2.28, "bonded": "Al to 2 Al; Cl to 1 Al; H to 1 Al; Cu to 4 Al and 2 Cu"}, "after": {"eV_against_the_top_on_the_structures_mesh": -0.17, "parting_Al1–H11_Å": 3.71, "forming_H11–Cu12_Å": 1.66, "bonded": "Al to 2 Al; Cl to 1 Al; H to 1 Al; Cu to 4 Al and 2 Cu"}}, "at_the_top": {"bonds_to_the_slab_Å": {"Al1–Al(s)": [2.89, 2.93], "Cl10–Al(s)": [2.36], "H11–Al(s)": [1.64], "Cu12–Al(s)": [2.37, 2.38, 2.39, 2.61], "Cu12–Cu(s)": [2.56, 2.59]}, "own_bonds_Å": {"Al1–C2": 1.98, "Al1–C6": 1.98, "Al1–Cl10": 2.37}, "bader_charge_e": -2.0, "bader_charges_e": {"Al1": 1.9, "C2": -0.71, "C6": -0.71, "Cl10": -0.88, "Cu12": -0.93}, "work_function_eV": {"clean": 4.06, "with_it": 4.26}, "d_band_centre_of_the_bonded_atoms_when_clean_eV": -3.8, "largest_move_of_a_slab_atom_Å": 0.75, "wavenumbers_cm-1": "489i 53 55 58 83 89 93 110 122 140 143 172 179 186 215 263 454 537 574 627 660 667 702 1163 1168 1388 1391 1392 1400 1621 2915 2917 2989 2990 3008 3015", "structure_Å": "Al1 0.00 0.00 2.49; C2 1.57 0.90 3.28; H3 2.50 0.33 3.11; H4 1.40 0.97 4.37; H5 1.73 1.93 2.91; C6 -0.93 -1.52 3.35; H7 -1.07 -1.28 4.42; H8 -0.33 -2.44 3.29; H9 -1.93 -1.73 2.93; Cl10 -1.65 1.70 2.55; H11 2.09 -1.92 1.78; Cu12 3.84 -2.13 0.34; Al(s) -1.11 -0.98 -0.04; Al(s) 0.89 0.98 -0.08; Al(s) -2.07 2.04 0.26; Al(s) 1.48 -1.77 0.27; Al(s) 3.86 -2.05 -2.27; Cu(s) 3.00 -0.03 -0.92; Cu(s) 5.93 -2.94 -0.90; Al(s) 4.17 -4.47 0.37; Al(s) 5.47 -0.42 -0.01"}}, "doubts": ["Some of these results are doubtful; see the notes after them."], "notes_on_the_results": {"doubts": ["Cu* moves distant atoms of the slab by up to 0.63 Å, so its energy may include a change of the face itself."]}, "run_times": ["a search for a fragment's poses with the learned potential PET-MAD (99 atoms): 627 s on 16 vCPUs (AMD EPYC).", "a search for a step's saddles with the learned potential PET-MAD (100 atoms): 1,869 s on 16 vCPUs (AMD EPYC).", "rev-vdW-DF2 search for a saddle and its ends in our DFT code, with the learned potential PET-MAD choosing the steps, 2 runs (100 atoms): 716 to 1,693 s each on 16 vCPUs (AMD EPYC).", "rev-vdW-DF2 relaxation of a slab in our DFT code (88 atoms): 45 s on 16 vCPUs (AMD EPYC).", "rev-vdW-DF2 single point on a slab in our DFT code, with a search for lower electronic states, 3 runs (88 to 100 atoms): 29 to 296 s each on 16 vCPUs (AMD EPYC).", "r²SCAN+rVV10 single point on a slab in our DFT code, with a search for lower electronic states, 2 runs (88 to 100 atoms): 112 to 236 s each on 16 vCPUs (AMD EPYC).", "optB88-vdW single point on a slab in our DFT code, with a search for lower electronic states, 2 runs (88 to 100 atoms): 32 to 65 s each on 16 vCPUs (AMD EPYC).", "RPBE single point on a slab in our DFT code, with a search for lower electronic states, 2 runs (88 to 100 atoms): 34 to 51 s each on 16 vCPUs (AMD EPYC).", "searches for saddles and their ends with a learned potential, and not DFT (100 atoms): 28 s on one shared H100.", "rev-vdW-DF2 force constants of an adsorbate by finite differences in our DFT code, 2 runs (100 atoms): 1,140 to 1,362 s each on 16 vCPUs (AMD EPYC)."]}